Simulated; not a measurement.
{"title": "Diffusion of H through WC, as an interstitial", "series": ["H in conducting carbides, between the sites", "Light impurities in WC, between the sites"], "method": "Plane-wave PAW DFT in VASP 6.6.1, in a neutral periodic cell of the ideal crystal, of fixed size, with no spin–orbit coupling. The supercells have no spin, though PBEsol tested the guest's main structures for a moment. The learned potentials PET-OMat-S 1.0 and PET-MAD-S 1.6 proposed structures and shaped the optimiser's steps, and give none of the values. r²SCAN relaxed them with quicker settings: a coarse 2×2×2 k-mesh, a smearing of 0.2 eV, a cutoff of 400 eV, and softer PAW datasets, some with fewer semicore shells. Those also gave the guest's force constants, by central differences with the host held still. Its final energies are single points at 500 eV, with the recommended or harder datasets, on a 5×5×5 mesh in the coarse mesh's density (Harris's energy), extrapolated from a smearing of 0.1 eV to none. For those each structure was given any symmetry that it had within 0.1 Å, and stretched to those datasets' lattice, which was relaxed at 800 eV. r²SCAN+rVV10, PBEsol and RPBE gave single points at those structures on the coarse mesh, stretched to each one's own lattice (for r²SCAN+rVV10 only to first order, by the pressure), and take r²SCAN's correction for the mesh and its force constants. Each relaxed its own gases and elements.", "search": "Between them the potentials found 9 forms and tried 54 paths. r²SCAN's runs on those that could matter numbered 9 for single points, 3 for relaxations and 3 for searches for saddles. Each new saddle that converged was followed down to its ends. Twenty random cases were searched again, harder and from another seed but with the same potentials. They gave no path that was over 0.02 eV (1%) lower. The guest may push out a host atom that stays near, but the crystal has no other defect. In a real film, grain boundaries are often much faster than the lattice.", "definitions": "A migration barrier is the highest saddle of the lowest path found on which the guest can travel without end in those directions, over its lowest form. Directions are on the conventional cell's three axes. The diffusivity is a lone interstitial's, from harmonic transition-state theory for each hop found, summed over the crystal's network of them. It counts only the guest's own vibrations, and leaves out the host's, tunnelling, recrossing, expansion, melting and changes of phase. The theory fails where a barrier is under a few kT, and an error of 0.1 eV is 0.75 decades at 400 °C. The activation energy and D₀ are those of the tangent to ln D against 1/kT. The permeability is the interstitials' steady flux times a film's thickness, with 1 bar of each named gas on one side and no guest on the other. It assumes a dilute solution, surfaces in equilibrium with the gases, and that no compound of the guest forms, so under a reactive gas it's only a coefficient, to be scaled down to the guest's real activity. A relaxation volume is the defect's swelling of the crystal at a fixed shape: the rise in the cell's pressure times its volume, over the bulk modulus for an even scaling of the perfect crystal. A free crystal's can differ much where the crystal is anisotropic or its atoms shift under pressure, and a small one even in sign. The strain energy is roughly what the even swelling would release, and hasn't been taken off.", "known_errors": "The main method was set against measurements of hydrogen in compounds: 1 of its activation energies was off by 22% (0.10 eV too high). That had too few cases for a verdict. Any other quantity here is unchecked. In tests, a still finer mesh moved barriers by up to 0.04 eV (3%) in eight cases, harder datasets at 600 eV by up to 0.01 eV (1%) in six, and a self-consistent density by as much in five. The fine mesh's own correction can be 0.2 eV (about 10%), so the path that the coarse one chose may not be quite the lowest. The cell's size wasn't tested. Relaxation volumes come from the coarse mesh, and were up to 12% off for five interstitials, and probably about 20% for copper's vacancy, though one doubtful test gave 50%. A hop that seemed to lie well under the highest had only one single point, which can miss its top.", "host": {"name": "WC", "structure": "WC type", "space_group": "P-6m2 (187)", "r²SCAN lattice constants, Å": [2.917, 2.917, 2.839], "r²SCAN bulk modulus, under a uniform stretch with no relaxation, GPa": 405, "supercell": "128 sites, about 11 Å or more from their images", "formation energy, eV per atom": {"r²SCAN": -0.21, "r²SCAN+rVV10": -0.21, "PBEsol": -0.23, "RPBE": -0.19}, "r²SCAN mean Bader charges, e": {"W": 1.43, "C": -1.43}}, "traps": "In r²SCAN, the C vacancy binds this guest by 0.25 eV. In r²SCAN, the W vacancy binds this guest by 0.89 eV. Such traps lower the effective diffusivity, but not the steady permeation by interstitials.", "values": {"migration barrier along [0 0 1], eV": {"static": {"r²SCAN": 0.72, "r²SCAN+rVV10": 0.71, "PBEsol": 0.5, "RPBE": 0.59}, "with zero-point energies": {"r²SCAN": 0.6, "r²SCAN+rVV10": 0.59, "PBEsol": 0.38, "RPBE": 0.47}}, "migration barrier in all three dimensions, eV": {"static": {"r²SCAN": 1.42, "r²SCAN+rVV10": 1.44, "PBEsol": 1.4, "RPBE": 1.34}, "with zero-point energies": {"r²SCAN": 1.44, "r²SCAN+rVV10": 1.46, "PBEsol": 1.42, "RPBE": 1.35}}, "agreement": "r²SCAN, r²SCAN+rVV10, PBEsol and RPBE put the lowest static barrier from 0.50 to 0.72 eV, a spread of 31% of r²SCAN's value.", "diffusivity in the fastest direction": {"direction, in r²SCAN at 400 °C": "along [0 0 1]", "log₁₀ D, with D in m²/s": {"100 °C": {"r²SCAN": -13.9, "r²SCAN+rVV10": -13.8, "PBEsol": -10.9, "RPBE": -12.1}, "400 °C": {"r²SCAN": -10.1, "r²SCAN+rVV10": -10.0, "PBEsol": -8.4, "RPBE": -9.1}, "800 °C": {"r²SCAN": -8.3, "r²SCAN+rVV10": -8.2, "PBEsol": -7.2, "RPBE": -7.7}}, "activation energy at 400 °C, eV": {"r²SCAN": 0.65, "r²SCAN+rVV10": 0.64, "PBEsol": 0.42, "RPBE": 0.51}, "log₁₀ D₀ at 400 °C, with D₀ in m²/s": {"r²SCAN": -5.3, "r²SCAN+rVV10": -5.3, "PBEsol": -5.3, "RPBE": -5.3}}, "diffusivity in the slowest direction": {"direction, in r²SCAN at 400 °C": "within the (0 0 1) plane", "log₁₀ D, with D in m²/s": {"100 °C": {"r²SCAN": -25.5, "r²SCAN+rVV10": -25.8, "PBEsol": -25.2, "RPBE": -24.4}, "400 °C": {"r²SCAN": -16.7, "r²SCAN+rVV10": -16.9, "PBEsol": -16.6, "RPBE": -16.1}, "800 °C": {"r²SCAN": -12.7, "r²SCAN+rVV10": -12.8, "PBEsol": -12.6, "RPBE": -12.3}}, "activation energy at 400 °C, eV": {"r²SCAN": 1.46, "r²SCAN+rVV10": 1.48, "PBEsol": 1.44, "RPBE": 1.37}, "log₁₀ D₀ at 400 °C, with D₀ in m²/s": {"r²SCAN": -5.8, "r²SCAN+rVV10": -5.8, "PBEsol": -5.8, "RPBE": -5.8}}, "r²SCAN's diffusivity of deuterium over that of H": {"100 °C": 0.32, "400 °C": 0.51, "800 °C": 0.61}, "log₁₀ of the permeability in the fastest direction, in atoms m⁻¹ s⁻¹": {"under H₂": {"100 °C": {"r²SCAN": 1.9, "r²SCAN+rVV10": 2.5, "PBEsol": 5.4, "RPBE": 0.7}, "400 °C": {"r²SCAN": 9.9, "r²SCAN+rVV10": 10.3, "PBEsol": 11.8, "RPBE": 9.3}, "800 °C": {"r²SCAN": 13.7, "r²SCAN+rVV10": 13.9, "PBEsol": 14.9, "RPBE": 13.3}}}}, "the lowest form, in r²SCAN": {"form": "The guest lies 1.68 Å from the nearest site, which is one of W.", "guest's nearest atoms' distances, Å": {"W": [1.74, 1.74, 1.74], "C": [2.22, 2.22, 2.22, 2.22, 2.22, 2.22]}, "guest's Bader charge, e": -0.38, "guest's Bader volume, Å³": 2.9, "quanta of the guest's vibrations, meV": [54, 255, 255], "relaxation volume, Å³": 2.2, "strain energy of the fixed cell, eV": 0.0, "atoms around the guest (x y z from it, Å)": "W -1.51 -0.87 0.00; W 1.51 -0.87 0.00; W 0.00 1.74 0.00; C -1.48 0.85 1.43; C -1.48 0.85 -1.43; C 1.48 0.85 1.43; C 1.48 0.85 -1.43; C 0.00 -1.71 1.43; C 0.00 -1.71 -1.43; W -1.46 -0.84 2.84; W -1.46 -0.84 -2.84; W 1.46 -0.84 2.84; W 1.46 -0.84 -2.84; W 0.00 1.68 2.84; W 0.00 1.68 -2.84; W -2.92 1.69 0.00; W 2.92 1.69 0.00; W 0.00 -3.38 0.00"}, "the highest saddle for travel along [0 0 1], in r²SCAN": {"on a hop in which": "the guest moves 2.84 Å", "form": "The guest lies 1.16 Å from the nearest site, which is one of C.", "guest's nearest atoms' distances, Å": {"C": [1.19]}, "guest's Bader charge, e": 0.1, "guest's Bader volume, Å³": 1.9, "quanta of the guest's vibrations across the path, meV": [95, 235], "relaxation volume, Å³": 1.7, "strain energy of the fixed cell, eV": 0.0, "atoms around the guest (x y z from it, Å)": "C 0.00 -1.19 0.00; C -1.47 1.37 0.00; C 1.47 1.37 0.00; W 1.49 -0.33 -1.44; W 1.49 -0.33 1.44; W -1.49 -0.33 -1.44; W -1.49 -0.33 1.44; W 0.00 2.21 -1.42; W 0.00 2.21 1.42; C 0.00 -1.16 2.84; C 0.00 -1.16 -2.84; C -2.92 -1.16 0.00; C 2.92 -1.16 0.00; W 0.00 -2.85 -1.43; W 0.00 -2.85 1.43; C -1.46 1.36 2.84; C -1.46 1.36 -2.84; C 1.46 1.36 2.84; C 1.46 1.36 -2.84"}, "the highest saddle for travel in all three dimensions, in r²SCAN": {"on a hop in which": "the guest moves 2.92 Å", "form": "The guest lies 0.88 Å from the nearest site, which is one of C. Site with no atom of its own within 0.7 Å: C (0.9 Å from the guest). An atom of C (1.1 Å from the guest) lies off the sites, or shares one.", "guest's nearest atoms' distances, Å": {"C": [1.12]}, "guest's Bader charge, e": -0.28, "guest's Bader volume, Å³": 2.4, "quanta of the guest's vibrations across the path, meV": [261, 333], "relaxation volume, Å³": 3.4, "strain energy of the fixed cell, eV": 0.01, "atoms around the guest (x y z from it, Å)": "C -0.97 -0.56 0.00; W 0.74 0.43 -1.50; W 0.74 0.43 1.50; C 0.71 2.09 0.00; C 2.16 -0.43 0.00; W -2.24 0.41 -1.44; W -2.24 0.41 1.44; W -0.77 -2.15 -1.44; W -0.77 -2.15 1.44; C -0.76 -0.44 2.85; C -0.76 -0.44 -2.85; C -2.22 2.08 0.00; C 0.69 -2.96 0.00; W -0.76 2.92 -1.42; W -0.76 2.92 1.42; W 2.15 -2.12 -1.42; W 2.15 -2.12 1.42"}, "path": {"about": "These hops can be repeated without end, with any steps between forms that differ by under 0.35 Å, which are taken to have no barrier and aren't listed. Energies here are r²SCAN's with the quicker settings, which can be 0.1 eV or more off, over form A, which is the lowest. A form with no energy wasn't fully relaxed in DFT, and its shape may be a learned potential's.", "forms": {"A": {"energy, eV": 0.0, "form": "The guest lies 1.68 Å from the nearest site, which is one of W.", "guest's nearest atoms' distances, Å": {"W": [1.74, 1.74, 1.74], "C": [2.22, 2.22, 2.22, 2.22, 2.22, 2.22]}}}, "hops": [{"from": "A", "to": "A", "in which": "the guest moves 2.84 Å", "top, eV": 0.71}]}, "run_times": ["a perfect crystal, relaxed in r²SCAN in VASP, 4 runs (1 to 2 atoms): 68 to 289 s each on 32 vCPUs (AMD EPYC, Intel Xeon).", "a perfect crystal, relaxed in PBEsol in VASP, 3 runs (1 to 2 atoms): 49 to 114 s each on 32 vCPUs (AMD EPYC).", "a perfect crystal, relaxed in RPBE in VASP, 3 runs (1 to 2 atoms): 35 to 168 s each on 32 vCPUs (AMD EPYC, Intel Xeon).", "a perfect crystal, relaxed in r²SCAN+rVV10 in VASP, 3 runs (1 to 2 atoms): 68 to 114 s each on 32 vCPUs (AMD EPYC).", "a reference gas, relaxed in r²SCAN in VASP, with its vibrations (2 atoms): 197 s on 16 vCPUs (AMD EPYC).", "a reference gas, relaxed in PBEsol in VASP, with its vibrations (2 atoms): 195 s on 16 vCPUs (AMD EPYC).", "a reference gas, relaxed in RPBE in VASP, with its vibrations (2 atoms): 90 s on 16 vCPUs (AMD EPYC).", "a reference gas, relaxed in r²SCAN+rVV10 in VASP, with its vibrations (2 atoms): 550 s on 16 vCPUs (AMD EPYC).", "single points in r²SCAN and r²SCAN+rVV10 in VASP, with Bader charges by critic2, and r²SCAN's levels on the fine mesh, 4 runs (128 to 129 atoms): 3,180 to 5,129 s each on 32 vCPUs (AMD EPYC, Intel Xeon).", "a PBEsol single point in VASP, on the coarse mesh, 4 runs (128 to 129 atoms): 523 to 1,079 s each on 16 vCPUs (AMD EPYC, Intel Xeon).", "a RPBE single point in VASP, on the coarse mesh, 4 runs (128 to 129 atoms): 952 to 1,200 s each on 16 vCPUs (AMD EPYC, Intel Xeon).", "a search for forms and paths with the learned potential PET-OMat-S 1.0, which only proposes structures (129 atoms): 569 s on 8 vCPUs (AMD EPYC).", "a search for forms and paths with the learned potential PET-MAD-S 1.6, which only proposes structures (129 atoms): 1,264 s on 8 vCPUs (AMD EPYC).", "the choice of the next runs, with any further paths from the learned potential PET-OMat-S 1.0, 4 runs: 2 to 3 s each on 4 vCPUs (AMD EPYC, Intel Xeon).", "a r²SCAN single point in VASP, to screen a proposed structure, 9 runs (129 atoms): 538 to 1,006 s each on 16 vCPUs (AMD EPYC, Intel Xeon).", "a r²SCAN relaxation in VASP, with the guest's force constants, 3 runs (129 atoms): 2,015 to 5,637 s each on 32 vCPUs (AMD EPYC, Intel Xeon).", "a r²SCAN search for a saddle in VASP, with the guest's force constants and a descent to its ends, 3 runs (129 atoms): 2,179 to 4,797 s each on 32 vCPUs (AMD EPYC).", "PBEsol single points in VASP, with and without spin, 2 runs (129 atoms): 1,926 to 2,165 s each on 16 vCPUs (Intel Xeon)."]}